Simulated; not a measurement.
{"formula": "GaAsO4", "space_group": "P3_121", "property": "the elastic constants, and the bulk, shear and Young's moduli", "method": {"name": "small strains, starting from the crystal as relaxed in r²SCAN", "program": "our DFT code", "run_in": "r²SCAN", "as_run": ["Our DFT code strained the relaxed crystal, in r²SCAN."], "by_quantity": ["bulk modulus: r²SCAN, Hill's mean"], "in_general": "The cell is strained slightly along each independent direction, its atoms are relaxed, and the elastic constants are read from the stresses, in the ground state's own method and magnetic order. The moduli are Hill's means for a dense polycrystal at 0 K. They say how a perfect crystal gives at first, and nothing of when it yields or breaks. Our DFT code, VASP or ABINIT gives the forces and stresses, and our own scripts fit the constants to them. Outside our DFT code they also relax the atoms, and they correct VASP's stress for its cutoff."}, "notes": ["Our DFT code strained the relaxed crystal, in r²SCAN."], "structure": {"cell": {"a": 4.999, "c": 11.439}, "sites": [["Ga", "3a", 0.451, 0, "1/3"], ["As", "3b", 0.4491, 0, "5/6"], ["O", "6c", 0.0801, 0.6825, 0.2836], ["O", "6c", 0.1014, 0.7044, 0.7949]], "relaxed_in": "r²SCAN", "starting_structure": "a measured one from the Crystallography Open Database"}, "values": {"bulk_modulus_in_GPa": 38, "shear_modulus_in_GPa": 23, "Young's_modulus_in_GPa": 57}, "notes_on_the_results": {"notes": ["Elastic constants in GPa (atoms relaxed under strains of about 1%, x along a and y in the plane of a and b): C₁₁ = 55.2, C₁₂ = 22.4, C₁₃ = 24.2, C₃₃ = 99.3, C₄₄ = 28.5, C₁₄ = −0.3.", "A polycrystal, by Hill's mean: bulk modulus 37.7 GPa, shear modulus 22.9 GPa, Young's modulus 57.2 GPa, Poisson's ratio 0.25."]}, "run_times": {"this_calculation": ["Our DFT code, r²SCAN relaxation in a fixed cell for the elastic constants, 5 runs (18 atoms, 72 k-points): from 11 s (2 steps) to 78 s (6 steps) on 4 vCPUs, summing to 4.4 min."]}}